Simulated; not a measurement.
{"subject": "A step of wet etching: the Al–O bond of Al(OH)₂(H₂O)–OAl(OH)₂(H₂O), attacked in water by HCl, with 3 further water molecules", "context": "The cluster is a free molecule that stands for one site of Al₂O₃, with no lattice to hold it. A metal starts with at most four neighbours here, fewer than it has in many solids, and so may react far more easily than its film. Its levels include its uptake of water, which is taken to be fast, so they aren't like for like with a nonmetal's. It can take up only the case's own few waters, which it shares with any second metal, so it may still have too few. The etchant is met in hydrochloric acid and the SC-2 clean. Clusters and etchants are crossed systematically, so this needn't be a workable etch, and one step's rate isn't a film's etch rate.", "cluster_smiles": "[OH][Al]([OH])(<-[OH2])[O:2][Al:1]([OH])([OH])<-[OH2]", "etchant_smiles": "[ClH:3]", "numbered_atoms": "1 is the centre, 2 leaves it, and 3 or an atom like it attacks. Protons on N, O, S and halogens are free to move, so the names are of the starting forms.", "total_charge": 0, "method": {"search": "A learned potential (OrbMol-v2), with a correction for the solvent that we fitted to DFT, searched at random for the complexes, intermediates and saddles, with protons passing directly or by way of the other molecules. It kept only paths on which the named etchant breaks the named bond, though a water may bind the centre too, and which leave the cluster's other bonds whole. So an attack by another of the molecules, on another bond or on a capping group may be faster. It also left out structures with a further bridge to a metal, which can be much lower. Most of that search ran on a quicker network that we taught to copy the potential, which then refined the lowest. A second search tried more of the waters on each metal, and other ways of sharing them and their protons, at the minima and saddles of the likelier paths, and a third did so again at those that then seemed to decide the barrier. DFT converged those that seemed clearly lower, and ωB97M-V chose among them. B3LYP-D4 binds each of a metal's ligands about 10 kJ/mol more weakly than ωB97M-V. That, and its liking for H₃O⁺, were then allowed for in choosing those forms, the paths and the side wells. All structures are closed shells, so no path by way of radicals, or of the solid's own electrons and holes, was searched.", "structures_and_vibrations": "B3LYP-D4 in PySCF, in a C-PCM continuum of water with SMD's radii (but at least 2 Å for metals), then converged the lowest candidates, followed each saddle downhill to both its ends by relaxations in short steps, and gave the vibrations, by differences of its forces. Its basis is def2-SVP on H to F, and def2-TZVP on heavier atoms without the main groups' f functions, with diffuse functions on N, chalcogens and halogens. Every structure, vibration and energy here is from DFT or beyond. ", "energies": "Final energies are single points by PySCF, in the def2-TZVPD basis with density fitting, in SMD's continuum of water at 25 °C, with SMD18's radii for Br and I and at least 2 Å for each metal. Elements past Kr have def2's scalar-relativistic core potentials, and there is no other relativity, no spin–orbit coupling and no counterpoise correction. The second continuum is C-PCM, with 1.2 times the van der Waals radii (1.32 Å for H, and at least 2.4 Å for metals) and no surface tensions. The values in a vacuum are on the same structures. There most ions with two or more negative charges don't bind their last electrons, which only the basis holds in. CCSD(T) is a composite estimate of its basis limit in a vacuum, with ωB97M-V's solvation energy added: Hartree–Fock in quadruple zeta, MP2's correlation extrapolated from triple and quadruple zeta (both by PySCF), and Psi4's DLPNO-CCSD(T) less its local MP2 in triple zeta, with its normal cut-offs, but for a tight one on pairs and looser ones on triples. The bases are jun-cc-pV(n+d)Z for H, B to F and Al to Cl, cc-pwCVnZ for the d block, and aug-cc-pwCVnZ less its highest diffuse shell for the heavier p block, with core potentials from Cu on. The d block's outer cores and the heavier p block's d shells are correlated, and other cores are frozen. On 14 small reactions of ours, the local approximation was 0.014 eV (0.6% of their mean size) from canonical CCSD(T) on average, and at most 0.04 eV (3%), and bound every complex a little too weakly.", "charges_and_bond_orders": "Charges, Wiberg's bond orders (both in intrinsic atomic orbitals) and frontier levels are ωB97M-V's in SMD. Atoms are numbered by their lines in that point's own structure, and angles are in degrees.", "free_energies": "A free energy adds to each method's energy the zero-point and thermal terms of a rigid rotor and harmonic oscillator, with Grimme's free-rotor entropy for soft modes, at 1 mol/L. Each state is the lowest arrangement that was found for it, with no symmetry number or entropy of conformers, so values are for one bond. Changes of conformer and of hydrogen bonds, the moves of protons away from an intermediate's centre or within the reactants' and products' complexes, and a metal's uptake of water are all taken to be fast.", "barriers_and_rates": "The barrier is the largest rise in free energy along the path, from the separate reactants, their complex, or any intermediate that is reached before that rise's top. B3LYP-D4, with estimated thermal terms, judges which minima off the path are so reached. But where such a minimum seemed deep enough to raise the barrier, and its way in lay within about 30 kJ/mol of that top, ωB97M-V at 25 °C settles it for all methods. Every method's barrier is along the path that is lowest by ωB97M-V, which needn't be its own lowest. Rates are Eyring's, with no tunnelling or recrossing. The continuum is that of pure water at 25 °C at every temperature, which is a rough stand-in for a hot or concentrated bath, and its own entropy is counted in the energy. Bringing molecules together costs a gas's entropy here, so a barrier from the separate reactants probably grows too fast with temperature, by roughly 15 kJ/mol in 100 K, and these rates give no reliable activation energy."}, "known_errors": "These calculations missed their check against measurements, in every method. On 31 measured rates of molecules in water, ωB97M-V's barriers are 13 kJ/mol (17%) off on average, which is over a hundredfold in rate. It orders 49 of 53 clearly different pairs of molecules' rates rightly, but its differences are about as far off as the measured ones are large. Against 19 etch rates of Si, Ge and their compounds, each taken as one site's barrier, it's 27 kJ/mol (30%) off, and orders only 16 of 21 clear pairs rightly, so it doesn't predict selectivities. Its 22 activation energies are 30 kJ/mol (51%) too low on average. No molecule tested an oxidation, fluoride's attack on Si, or any bond of Si or Ge but Si–O, and nothing tested HfO₂, ZrO₂, a low-k film or any III–V compound but AlN. For metals, ωB97M-V's barriers are 15 kJ/mol (29%) too low on average for eight exchanges on dissolved Al and Ga. Against nine etch rates of metals' oxides they are 44 (54%) too low, and order only 8 of 14 clear pairs rightly. In our own tests, three new searches in place of the one, with an earlier and less thorough way of following them up, moved 102 barriers by 4 kJ/mol (6%) on average, 13 of them by over 10, and by at most 26. Converging and vibrating the structures again in a triple-zeta basis on every atom moved 21 smaller cases' barriers by 1.2 kJ/mol (1.4%) on average, and by at most 4. The forces leave out the grid's response. Adding it, on a finer grid, moved 34 structures' free energies by 0.3 kJ/mol on average (0.4% of a typical barrier), and by at most 3.", "separate_reactants": {"about": "The zero of every level is the cluster alone at 1 mol/L, and the etchant together with its waters at 1 mol/L, each in the continuum. That leaves out the coming together of Cl⁻ and H₃O⁺ from a dilute bath, whose free energy is +22 kJ/mol by ωB97M-V at 1 mol/L, from three waters round each. The cluster's form has OH(Al) and OH(Al)(Al) in place of the named form's O(Al)(Al) and OH₂(Al), since none was found that is clearly lower by ωB97M-V. Its metal has taken up no more water there, so the other levels include any that it then binds.", "cluster": {"centre": "Al6", "centre's_charge": 1.58, "centre's_neighbours": [{"atoms": "Al6–O5", "group": "OH(Al), which leaves", "length_ang": 1.843, "bond_order": 0.41, "charge": -0.9, "hydrogen_bonds_accepted": 0}, {"atoms": "Al6–O7", "group": "OH", "length_ang": 1.738, "bond_order": 0.66, "charge": -0.99, "hydrogen_bonds_accepted": 0, "angle_from_the_leaving_atom": 109}, {"atoms": "Al6–O8", "group": "OH", "length_ang": 1.74, "bond_order": 0.66, "charge": -0.99, "hydrogen_bonds_accepted": 0, "angle_from_the_leaving_atom": 112}, {"atoms": "Al6–O9", "group": "OH", "length_ang": 1.78, "bond_order": 0.53, "charge": -0.9, "hydrogen_bonds_accepted": 1, "angle_from_the_leaving_atom": 97}], "highest_filled_eV": -10.886, "lowest_empty_eV": 0.419}, "etchant_with_its_waters": {"molecules": "Cl⁻ + H₃O⁺ + 2 H₂O", "highest_filled_eV": -9.665}}, "mechanism": "binding first: the metal takes a new group, beside its waters or in place of one, and the bond breaks afterwards", "lowest_path_found": [{"point": "the reactants' complex", "molecules": "Al₂H₁₃O₉⁺ + Cl⁻ + H₂O", "free_energy_at_25_C_kJ_per_mol": {"ωB97M-V": -57.8, "PBE0-D3(BJ)": -45.6, "r²SCAN-D4": -53.8, "LC-ωPBE-D3(BJ)": -52.5, "CCSD(T)": -56.6, "ωB97M-V in C-PCM": -73.5}, "energy_without_thermal_terms_by_ωB97M-V_kJ_per_mol": -135.5, "centre": "Al6", "centre's_charge": 1.48, "centre's_neighbours": [{"atoms": "Al6–O5", "group": "OH(Al), which leaves", "length_ang": 1.895, "bond_order": 0.39, "charge": -0.9, "hydrogen_bonds_accepted": 0}, {"atoms": "Al6–O7", "group": "OH₂", "length_ang": 1.952, "bond_order": 0.35, "charge": -0.72, "hydrogen_bonds_accepted": 0, "angle_from_the_leaving_atom": 88}, {"atoms": "Al6–O8", "group": "OH₂", "length_ang": 1.97, "bond_order": 0.34, "charge": -0.7, "hydrogen_bonds_accepted": 0, "angle_from_the_leaving_atom": 88}, {"atoms": "Al6–O9", "group": "OH", "length_ang": 1.788, "bond_order": 0.58, "charge": -1.01, "hydrogen_bonds_accepted": 0, "angle_from_the_leaving_atom": 177}, {"atoms": "Al6–O11", "group": "OH₂", "length_ang": 1.96, "bond_order": 0.35, "charge": -0.72, "hydrogen_bonds_accepted": 0, "angle_from_the_leaving_atom": 89}, {"atoms": "Al6–O12", "group": "OH₂", "length_ang": 1.976, "bond_order": 0.34, "charge": -0.72, "hydrogen_bonds_accepted": 0, "angle_from_the_leaving_atom": 86}]}, {"point": "saddle 1", "what": "Between the two ends of its descents, Al6–Cl10 forms and H17 moves from O4 to O9.", "unstable_mode_per_cm": "587i", "that_mode_mostly_changes": ["O4–H17", "O9–H17"], "free_energy_at_25_C_kJ_per_mol": {"ωB97M-V": -35.5, "PBE0-D3(BJ)": -20.7, "r²SCAN-D4": -33.5, "LC-ωPBE-D3(BJ)": -31.6, "CCSD(T)": -28.7, "ωB97M-V in C-PCM": -45.5}, "energy_without_thermal_terms_by_ωB97M-V_kJ_per_mol": -108.4, "centre": "Al6", "centre's_charge": 1.42, "centre's_neighbours": [{"atoms": "Al6–O5", "group": "OH(Al), which leaves", "length_ang": 1.829, "bond_order": 0.44, "charge": -0.89, "hydrogen_bonds_accepted": 0}, {"atoms": "Al6–O7", "group": "OH", "length_ang": 1.753, "bond_order": 0.65, "charge": -0.98, "hydrogen_bonds_accepted": 0, "angle_from_the_leaving_atom": 125}, {"atoms": "Al6–O8", "group": "OH", "length_ang": 1.785, "bond_order": 0.53, "charge": -0.94, "hydrogen_bonds_accepted": 1, "angle_from_the_leaving_atom": 107}, {"atoms": "Al6–O9", "group": "OH₂", "length_ang": 1.872, "bond_order": 0.41, "charge": -0.82, "hydrogen_bonds_accepted": 0, "angle_from_the_leaving_atom": 92}, {"atoms": "Al6–Cl10", "group": "Cl", "length_ang": 2.638, "bond_order": 0.4, "charge": -0.64, "hydrogen_bonds_accepted": 1, "angle_from_the_leaving_atom": 84}], "other_changing_bonds": [{"atoms": "O4–H17", "length_ang": 1.228, "bond_order": 0.4}, {"atoms": "O9–H17", "length_ang": 1.19, "bond_order": 0.43}]}, {"point": "intermediate 1", "what": "an intermediate with the bond whole, and a new group other than water on the metal", "molecules": "Al₂H₁₁O₈Cl + 2 H₂O", "free_energy_at_25_C_kJ_per_mol": {"ωB97M-V": -46.5, "PBE0-D3(BJ)": -35.1, "r²SCAN-D4": -39.4, "LC-ωPBE-D3(BJ)": -43.4, "CCSD(T)": -44.7, "ωB97M-V in C-PCM": -67.7}, "energy_without_thermal_terms_by_ωB97M-V_kJ_per_mol": -120.9, "centre": "Al6", "centre's_charge": 1.35, "centre's_neighbours": [{"atoms": "Al6–O5", "group": "OH(Al), which leaves", "length_ang": 1.901, "bond_order": 0.38, "charge": -0.89, "hydrogen_bonds_accepted": 0}, {"atoms": "Al6–O7", "group": "OH₂", "length_ang": 1.96, "bond_order": 0.34, "charge": -0.72, "hydrogen_bonds_accepted": 0, "angle_from_the_leaving_atom": 87}, {"atoms": "Al6–O8", "group": "OH", "length_ang": 1.793, "bond_order": 0.57, "charge": -1.01, "hydrogen_bonds_accepted": 0, "angle_from_the_leaving_atom": 178}, {"atoms": "Al6–O9", "group": "OH₂", "length_ang": 1.961, "bond_order": 0.33, "charge": -0.73, "hydrogen_bonds_accepted": 0, "angle_from_the_leaving_atom": 89}, {"atoms": "Al6–Cl10", "group": "Cl", "length_ang": 2.382, "bond_order": 0.57, "charge": -0.6, "hydrogen_bonds_accepted": 0, "angle_from_the_leaving_atom": 87}, {"atoms": "Al6–O12", "group": "OH₂", "length_ang": 1.973, "bond_order": 0.34, "charge": -0.72, "hydrogen_bonds_accepted": 0, "angle_from_the_leaving_atom": 87}]}, {"point": "saddle 2", "what": "Between the two ends of its descents, Al6–O5 breaks.", "unstable_mode_per_cm": "27i", "that_mode_mostly_changes": ["O5–Al6"], "free_energy_at_25_C_kJ_per_mol": {"ωB97M-V": -5.4, "PBE0-D3(BJ)": 10.5, "r²SCAN-D4": 0.2, "LC-ωPBE-D3(BJ)": -1.2, "CCSD(T)": -3.8, "ωB97M-V in C-PCM": -18.8}, "energy_without_thermal_terms_by_ωB97M-V_kJ_per_mol": -79.8, "centre": "Al6", "centre's_charge": 1.37, "centre's_neighbours": [{"atoms": "Al6–O5", "group": "OH(Al), which leaves", "length_ang": 2.999, "bond_order": 0.07, "charge": -0.91, "hydrogen_bonds_accepted": 1}, {"atoms": "Al6–O8", "group": "OH", "length_ang": 1.75, "bond_order": 0.63, "charge": -1.0, "hydrogen_bonds_accepted": 0, "angle_from_the_leaving_atom": 73}, {"atoms": "Al6–O9", "group": "OH", "length_ang": 1.773, "bond_order": 0.55, "charge": -0.92, "hydrogen_bonds_accepted": 1, "angle_from_the_leaving_atom": 76}, {"atoms": "Al6–Cl10", "group": "Cl", "length_ang": 2.213, "bond_order": 0.74, "charge": -0.52, "hydrogen_bonds_accepted": 0, "angle_from_the_leaving_atom": 178}, {"atoms": "Al6–O12", "group": "OH", "length_ang": 1.773, "bond_order": 0.55, "charge": -0.92, "hydrogen_bonds_accepted": 1, "angle_from_the_leaving_atom": 75}]}, {"point": "the products' complex", "molecules": "AlH₉O₅Cl⁺ + AlH₄O₄⁻ + H₂O", "free_energy_at_25_C_kJ_per_mol": {"ωB97M-V": -27.3, "PBE0-D3(BJ)": -16.9, "r²SCAN-D4": -24.2, "LC-ωPBE-D3(BJ)": -24.8, "CCSD(T)": -25.5, "ωB97M-V in C-PCM": -44.1}, "energy_without_thermal_terms_by_ωB97M-V_kJ_per_mol": -101.5, "centre": "Al6", "centre's_charge": 1.34, "centre's_neighbours": [{"atoms": "Al6–O5", "group": "OH(Al), which leaves", "length_ang": 6.053, "bond_order": 0, "charge": -0.98, "hydrogen_bonds_accepted": 0}, {"atoms": "Al6–O7", "group": "OH", "length_ang": 1.811, "bond_order": 0.53, "charge": -0.95, "hydrogen_bonds_accepted": 1}, {"atoms": "Al6–O8", "group": "OH₂", "length_ang": 1.937, "bond_order": 0.37, "charge": -0.73, "hydrogen_bonds_accepted": 0}, {"atoms": "Al6–O9", "group": "OH₂", "length_ang": 1.94, "bond_order": 0.36, "charge": -0.72, "hydrogen_bonds_accepted": 0}, {"atoms": "Al6–Cl10", "group": "Cl", "length_ang": 2.352, "bond_order": 0.6, "charge": -0.59, "hydrogen_bonds_accepted": 0}, {"atoms": "Al6–O12", "group": "OH₂", "length_ang": 2.01, "bond_order": 0.31, "charge": -0.69, "hydrogen_bonds_accepted": 0}, {"atoms": "Al6–O13", "group": "OH₂", "length_ang": 1.914, "bond_order": 0.37, "charge": -0.74, "hydrogen_bonds_accepted": 0}]}], "barrier": {"at_25_C_kJ_per_mol": {"ωB97M-V": 52.4, "PBE0-D3(BJ)": 56.0, "r²SCAN-D4": 53.9, "LC-ωPBE-D3(BJ)": 51.3, "CCSD(T)": 52.8, "ωB97M-V in C-PCM": 54.7}, "range_over_the_methods_kJ_per_mol": 4.7, "that_range_as_percent_of_ωB97M-V's_barrier": 9, "by_ωB97M-V_it_runs": "from the reactants' complex to saddle 2", "its_parts_by_ωB97M-V_kJ_per_mol": {"energy_in_a_vacuum": 67.2, "the_continuum": -11.5, "zero_point_energy": -3.1, "thermal_enthalpy": 0.0, "minus_T_times_entropy": -0.2}, "the_same_rise_by_the_structures'_B3LYP-D4_kJ_per_mol": 60.4}, "rates": [{"celsius": 25, "barrier_by_ωB97M-V_kJ_per_mol": 52.4, "log10_of_the_rate_per_second_with_1_mol_per_L_of_etchant_with_its_parts_together": {"ωB97M-V": 3.6, "PBE0-D3(BJ)": 3.0, "r²SCAN-D4": 3.3, "LC-ωPBE-D3(BJ)": 3.8, "CCSD(T)": 3.5, "ωB97M-V in C-PCM": 3.2}}, {"celsius": 80, "barrier_by_ωB97M-V_kJ_per_mol": 52.3, "log10_of_the_rate_per_second_with_1_mol_per_L_of_etchant_with_its_parts_together": {"ωB97M-V": 5.1, "PBE0-D3(BJ)": 4.6, "r²SCAN-D4": 4.9, "LC-ωPBE-D3(BJ)": 5.3, "CCSD(T)": 5.1, "ωB97M-V in C-PCM": 4.8}}], "net_reaction": {"about": "That bond's reaction with the neutral reagent, between separate molecules in the continuum with no explicit water, each at 1 mol/L but for water, which is pure. The form of [OH][Al]([OH])(<-[OH2])[O][Al]([OH])([OH])<-[OH2] that is used has OH(Al) and OH(Al)(Al) in place of the named form's O(Al)(Al) and OH₂(Al), since none was found that is clearly lower by ωB97M-V. Against eight measured equilibria, ωB97M-V's net reactions are 28 kJ/mol (109%) too favourable for the four in which HF replaces a borate's OH, and 6 (47%) off on average for the rest.", "smiles": "Cl + [OH][Al]([OH])(<-[OH2])[O][Al]([OH])([OH])<-[OH2] >> [OH][Al]([OH])(<-[OH2])[Cl] + [OH][Al]([OH])([OH])<-[OH2]", "free_energy_at_25_C_kJ_per_mol": {"ωB97M-V": -2.1, "PBE0-D3(BJ)": 1.4, "r²SCAN-D4": 5.1, "LC-ωPBE-D3(BJ)": 1.3, "CCSD(T)": -3.4, "ωB97M-V in C-PCM": 12.3}, "energy_without_thermal_terms_by_ωB97M-V_kJ_per_mol": 8.5}, "other_saddles_or_held_points": {"about": "These are the structures' own B3LYP-D4 energies, with no thermal terms, above the reactants' complex. None is on the paths above.", "list": [{"between": ["the reactants' complex", "the products' complex"], "is_a_saddle": true, "energy_kJ_per_mol": 73.4, "changing_bonds_ang": ["O–Al 2.69"]}]}, "starts_in_the_search": 10863, "doubts": ["Some of these results are doubtful; see the notes after them."], "series": ["M(OH)₂(H₂O)–OM(OH)₂(H₂O), in which what changes is the element M", "Al(OH)₂(H₂O)–OAl(OH)₂(H₂O) with each etchant"], "structures_ang": {"the separate cluster": ["O 0.049 1.513 2.774", "Al 0.644 0.962 1.247", "O 1.900 2.035 0.735", "O 1.195 -0.788 1.272", "O -0.693 0.722 0.037", "Al -0.977 -0.508 -1.306", "O -2.682 -0.808 -1.462", "O -0.432 0.077 -2.851", "O -0.001 -1.826 -0.615", "H -0.659 1.019 3.208", "H 2.317 1.891 -0.125", "H 0.782 -1.362 0.474", "H 2.133 -1.009 1.392", "H -3.151 -1.209 -0.719", "H 0.498 0.324 -2.942", "H -1.387 1.401 0.088", "H 0.463 -2.435 -1.207"], "the reactants' complex": ["O -0.695 2.568 -2.368", "Al -0.278 0.916 -2.021", "O 1.313 0.500 -2.664", "O -1.505 -0.313 -2.358", "O -0.024 0.623 -0.254", "Al 0.522 -0.964 0.626", "O -1.035 -0.764 1.787", "O 1.629 0.154 1.812", "O 1.120 -2.414 1.485", "Cl 0.695 3.039 1.607", "O -0.606 -1.986 -0.610", "O 2.024 -1.008 -0.656", "O -1.951 1.609 2.448", "H -1.585 2.873 -2.144", "H 1.409 0.236 -3.589", "H -0.177 -2.752 -1.022", "H -1.659 -0.597 -3.269", "H -1.007 -1.283 2.606", "H 1.416 1.125 1.880", "H 0.615 -3.227 1.357", "H -2.677 1.903 1.875", "H -1.042 -1.455 -1.359", "H -1.190 2.193 2.217", "H -1.408 0.142 2.021", "H 1.879 -0.507 -1.521", "H 2.380 -1.883 -0.871", "H 1.740 -0.178 2.717", "H 0.097 1.449 0.269"], "saddle 1": ["O 0.129 -2.889 0.078", "Al -0.536 -1.226 0.248", "O -0.999 -1.287 -1.651", "O -0.276 -0.955 2.089", "O 1.058 -0.234 -0.153", "Al 1.547 1.427 0.435", "O 3.195 1.915 0.778", "O 0.123 2.484 0.226", "O 1.117 1.006 2.208", "Cl 2.112 1.857 -2.105", "O -1.545 0.479 0.231", "O -2.376 -2.013 0.595", "O -0.731 0.921 -3.044", "H 0.698 -3.192 0.796", "H -0.918 -0.441 -2.194", "H 0.115 -1.705 2.559", "H 0.447 0.024 2.252", "H 3.710 2.186 0.006", "H 0.081 2.938 -0.627", "H 1.351 -0.381 -1.066", "H 1.869 0.900 2.808", "H 0.149 1.285 -2.784", "H -0.988 1.330 0.208", "H -2.204 0.605 0.931", "H -2.327 -2.973 0.733", "H -0.542 -1.986 -2.145", "H -2.889 -1.662 1.342", "H -1.372 1.588 -2.753"], "intermediate 1": ["O 0.490 -1.930 -1.219", "Al -0.594 -0.601 -1.629", "O -2.880 -1.530 0.895", "O -2.235 -1.222 -1.717", "O -0.402 0.490 -0.205", "Al 0.528 0.567 1.451", "O -1.101 -0.152 2.271", "O 1.418 0.595 3.007", "O 1.136 -1.276 1.170", "Cl -0.275 2.802 1.638", "O 1.886 2.007 -2.066", "O 2.101 1.173 0.427", "O -0.082 0.411 -2.967", "H 0.202 -2.838 -1.387", "H -2.705 -1.452 -0.082", "H 0.946 -1.657 0.246", "H -2.899 -0.706 -2.194", "H -0.970 -0.605 3.118", "H 1.376 1.440 3.471", "H 2.081 -1.406 1.341", "H -0.833 1.354 -0.312", "H 1.165 1.454 -2.476", "H 1.571 2.921 -2.124", "H -1.755 -0.699 1.733", "H 2.718 1.756 0.895", "H 2.001 1.528 -0.511", "H -0.053 0.053 -3.864", "H -2.834 -2.478 1.089"], "saddle 2": ["O 0.649 -1.541 -0.538", "Al -0.878 -0.419 -0.988", "O -1.869 -0.902 0.619", "O -1.733 -1.740 -1.857", "O -0.077 0.942 -0.078", "Al 1.061 0.324 2.627", "O -2.372 0.867 -1.483", "O 1.381 2.018 2.327", "O 1.932 -0.759 1.526", "Cl 1.885 -0.044 4.648", "O 1.911 1.785 -1.547", "O -0.656 -0.105 2.729", "O 0.082 0.166 -2.653", "H 0.475 -2.492 -0.492", "H -2.159 -1.823 0.699", "H 1.180 -1.277 0.297", "H -1.565 -1.835 -2.803", "H -2.946 0.567 -2.207", "H 1.190 2.296 1.421", "H 2.493 -1.442 1.917", "H -0.667 1.619 0.276", "H 1.230 1.561 -0.841", "H 2.728 1.349 -1.263", "H -2.127 1.784 -1.689", "H -0.987 -0.458 3.566", "H -1.416 -0.633 1.496", "H 0.879 0.730 -2.452", "H 0.377 -0.536 -3.255"], "the products' complex": ["O 0.526 0.064 -2.491", "Al -1.063 0.847 -2.427", "O -2.139 -0.414 -1.781", "O -0.772 2.100 -1.201", "O -1.729 1.439 -3.929", "Al 0.140 -0.697 1.417", "O 1.400 -0.050 2.545", "O -1.013 -1.617 0.162", "O -0.762 0.993 1.115", "Cl -1.429 -1.155 3.109", "O 2.963 1.483 1.082", "O 0.974 -2.515 1.620", "O 1.305 -0.350 -0.060", "H 0.615 -0.732 -3.033", "H -3.057 -0.180 -1.587", "H -0.761 1.455 0.198", "H 1.083 0.181 3.427", "H 3.891 1.217 1.168", "H -1.687 -2.173 0.584", "H -1.663 1.053 1.467", "H -1.350 2.875 -1.198", "H -1.490 -1.116 -0.608", "H 2.475 0.994 1.807", "H -1.303 2.195 -4.354", "H 1.377 -2.692 2.486", "H 0.478 -3.312 1.375", "H 0.997 -0.227 -1.022", "H 1.993 0.335 0.127"]}, "notes_on_the_results": {"doubts": ["For saddle 2: the surface is so flat that the vibrations don't confirm it as a saddle."]}, "run_times": ["search by a learned potential (OrbMol-v2) plus a model of solvation (28 atoms): 1,166 s on 32 vCPUs (AMD EPYC).", "convergence of saddles, with the descents to their ends, by B3LYP-D4 in C-PCM water, in PySCF, 7 runs (28 atoms): 548 to 1,080 s each on 16 vCPUs (AMD EPYC, Intel Xeon).", "relaxation of the lowest candidates by B3LYP-D4 in C-PCM water, in PySCF, 5 runs (28 atoms): 259 to 474 s each on 16 vCPUs (AMD EPYC, Intel Xeon).", "search by a learned potential (OrbMol-v2) plus a model of solvation, 8 runs (11 to 28 atoms): 77 to 1,262 s each on 16 vCPUs (AMD EPYC, Intel Xeon).", "vibrations by B3LYP-D4 in C-PCM water, in PySCF, 8 runs (28 atoms): 665 to 810 s each on 32 vCPUs (AMD EPYC, Intel Xeon).", "def2-TZVPD single points in PySCF, in four functionals in SMD water, and in ωB97M-V also in C-PCM and a vacuum, 10 runs (28 atoms): 625 to 1,029 s each on 8 vCPUs (AMD EPYC, Intel Xeon).", "relaxation of the lowest candidates by B3LYP-D4 in C-PCM water, in PySCF, 2 runs (17 atoms): 181 to 202 s each on 8 vCPUs (AMD EPYC, Intel Xeon).", "vibrations by B3LYP-D4 in C-PCM water, in PySCF, 2 runs (17 atoms): 223 to 370 s each on 16 vCPUs (AMD EPYC).", "def2-TZVPD single points in PySCF, in four functionals in SMD water, and in ωB97M-V also in C-PCM and a vacuum, 6 runs (2 to 17 atoms): 9 to 396 s each on 4 vCPUs (AMD EPYC).", "relaxation of the lowest candidates by B3LYP-D4 in C-PCM water, in PySCF, 4 runs (2 to 11 atoms): 16 to 324 s each on 4 vCPUs (AMD EPYC).", "vibrations by B3LYP-D4 in C-PCM water, in PySCF, 4 runs (2 to 11 atoms): 7 to 184 s each on 4 vCPUs (AMD EPYC).", "search by a learned potential (OrbMol-v2) plus a model of solvation, 3 runs (2 to 10 atoms): 9 to 286 s each on 4 vCPUs (AMD EPYC)."]}